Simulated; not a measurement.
{"formula": "BaIr2GaP", "space_group": "I4mm", "property": "surface energy and work function", "of": {"face": "(0 0 1)", "terminations": ["Ba, with P at 1.79 Å beneath it as cut", "Ga, with 2 Ir at 1.41 Å beneath it as cut"]}, "method": {"name": "r²SCAN on a slab", "program": "dft", "known_error": "In our r²SCAN tests, work functions were 0.2 eV too low on average and up to 0.7 (37 faces of 16 crystals), and five elements' mean surface energies within 21% of measurement; compounds' are untested."}, "notes": ["The surface stress is rough: in our test on one face of a metal, it went from 0.8 to 1.9 N/m with the mesh and the thickness.", "The cut breaks no bond between nearest neighbours.", "The slab's two sides differ, so its energy and stress are their means, and any pair of numbers is in the order of the terminations.", "The slab is bare and stoichiometric. A learned potential (PET-OMat) chose its cut and starting positions, from which r²SCAN relaxed it, with its middle held. A reconstruction may have been missed, and no other thickness was tried.", "The values leave out spin–orbit coupling."], "caution": "Some of these results are doubtful; see the notes after them.", "structure": {"cell": {"a": 4.1, "c": 12.338}, "sites": [["Ba", "2a", 0, 0, 0], ["Ir", "4b", 0, 0.5, 0.232], ["Ga", "2a", 0, 0, 0.3464], ["P", "2a", 0, 0, 0.6453]], "relaxed_in": "r²SCAN", "starting_structure": "a calculated one from the Open Quantum Materials Database", "slab": {"atoms": 15, "thickness_A": 18.5, "surface_cell": {"a": 4.1, "b": 4.1, "gamma": 90.0}}}, "values": {"mean_surface_energy_J_per_m2": 0.94, "work_function_eV": [2.65, 4.56], "mean_tensile_surface_stress_averaged_over_directions_N_per_m": 0.3, "outer_atoms_move_out_from_slab_middle_A": [{"Ba": -0.21}, {"Ga": -0.08}]}, "ground_state": {"method": "r²SCAN", "program": "dft", "energy_above_hull_meV_per_atom": 0, "magnetic_order": "none"}, "notes_on_the_results": {"notes": ["Those differ slightly, which adds to the error of any difference between the runs, and can by itself fail a check.", "Another cut of this face gives 0.79 J/m², as the mean of its two sides."]}, "run_times": {"this_property": ["The learned potential PET-OMat, first guess at the structure, which DFT may not use (5 atoms): 9 s on 4 vCPUs (Intel Xeon).", "The learned potential PET-OMat, screening and relaxations of candidate slabs, 3 runs (at most 112 atoms): from 45 s (1 face) to 1.9 min (12 faces) on 16 vCPUs (AMD EPYC), summing to 3.6 min.", "r²SCAN relaxation in a fixed cell, 4 runs (cell with vacuum): from 27 s (15 atoms, 81 k-points, 5 steps) to 1.9 min (40 atoms, 30 k-points, 10 steps) on 16 vCPUs, summing to 3.9 min.", "r²SCAN single point, 6 runs: from 17 s (10 atoms, 1,100 k-points) to 3.5 min (25 atoms, 98 k-points, cell with vacuum) on 16 vCPUs, summing to 9.1 min.", "r²SCAN single point, 3 runs (5 atoms): from 1.8 min (2,156 k-points) to 3.8 min (2,254 k-points) on 4 vCPUs (Intel Xeon), summing to 8.7 min.", "r²SCAN relaxation in a fixed cell (30 atoms, 49 k-points, cell with vacuum, 4 steps): 5.0 min on 16 vCPUs (Intel Xeon).", "r²SCAN single point (30 atoms, 100 k-points, cell with vacuum): 2.7 min on 16 vCPUs (Intel Xeon).", "Together these used 7.1 vCPU-hours.", "These runs were for 5 cuts of its faces together."]}}